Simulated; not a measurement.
{"formula": "Ba5RhI5", "space_group": "C2/m", "property": "orbital make-up of the electronic states", "method": {"name": "r²SCAN+rVV10, with Löwdin's projections of the states", "program": "our DFT code", "known_error": "In our tests on 61 crystals, our DFT code and VASP agreed within 0.05 eV on a centre and 1 point on a share nine times in ten, but another choice of orbitals often changes a share by 10 to 60% of itself, and typically moves a centre by 0.1 eV, or by 0.3 for an early metal's d and 0.7 for a metal's p."}, "notes": ["Our DFT code projects the states on free atoms' orbitals, made orthogonal by Löwdin's method, and our own script averages over energy, so counts and shares are approximate.", "A shell's centre is the mean energy of the middle 80% of its filled states, over all its element's atoms, and its marks are the means around their 10% and 90% points. Its count includes its share of the bonds, so a formally empty shell has one too.", "Energies are from the Fermi level, and states are counted down to −12 eV, or −17 for Ba 5p and I 5p. A shell may have gaps between its marks, so its centre is a mean and needn't be a level. Weight in a distant band can pull a mark far out, and the centre too.", "Densities of states are of both spins, and are converged to about 5%, except beside narrow peaks and in dips. Those at the Fermi level are averaged over about 0.1 eV, so beside a steep edge they take in its tail.", "The rest of the states lies in shells that aren't named, such as most elements' outer s, or in no orbital, as between the atoms. Most metals' empty p shells aren't projected on, so their neighbours' counts and shares take in part of that weight.", "The empty d shell of Ba is projected on for the shares, and not for the counts.", "The d shell of Ba is wide enough to take in part of the neighbours' states, so its weight at the Fermi level can be too high.", "These states are calculated without spin–orbit coupling, which would split Ba 5p and I 5p."], "structure": {"cell": {"a": 15.579, "b": 7.034, "c": 9.604, "beta": 109.69}, "sites": [["Ba", "2a", 0, 0, 0], ["Ba", "4i", 0.3576, 0, 0.7101], ["Ba", "4i", 0.3604, 0, 0.1374], ["Rh", "2b", 0, 0.5, 0], ["I", "2d", 0, 0.5, 0.5], ["I", "4i", 0.1644, 0, 0.8182], ["I", "4i", 0.1903, 0, 0.334]], "relaxed_in": "r²SCAN+rVV10", "starting_structure": "a calculated one from the Alexandria database"}, "values": {"filled_shells": {"Ba 5p": {"electrons_per_atom": 6.0, "centre_eV": -15.01, "lower_mark_eV": -15.6, "upper_mark_eV": -14.5}, "Rh 4d": {"electrons_per_atom": 9.0, "centre_eV": -2.33, "lower_mark_eV": -2.8, "upper_mark_eV": -2.0}, "I 5p": {"electrons_per_atom": 5.7, "centre_eV": -5.2, "lower_mark_eV": -5.8, "upper_mark_eV": -4.7}}, "states_at_the_fermi_level_per_eV_per_atom": 0.32, "mean_states_per_eV_per_atom_in_ranges_from_the_fermi_level": {"−1.5 to 0 eV": 0.14, "−0.3 to 0 eV": 0.33, "0 to 0.3 eV": 0.95, "0 to 1.5 eV": 0.83}, "shares_at_the_fermi_level_percent": {"Ba 5d": 79, "I 5p": 3, "Rh 4d": 2, "the rest": 16}, "states_at_the_fermi_level_per_eV_per_atom_of_its_element": {"Ba 5d": 0.56, "Rh 4d": 0.088, "I 5p": 0.02}}, "ground_state": {"method": "r²SCAN+rVV10", "program": "our DFT code", "energy_above_hull_meV_per_atom": 19, "magnetic_order": "none"}, "notes_on_the_results": {"notes": ["Within 1.5 eV of the Fermi level the density of states, per eV and atom and averaged over about 0.1 eV, is highest (1.45) at the upper end of that range. Unaveraged, it is under 0.002, as in a gap or a very light band, from about −1.38 to −0.62 eV."]}, "run_times": {"this_property": ["Our DFT code, r²SCAN+rVV10 single point with density of states, 2 runs (11 atoms, 144 k-points, 968-point k-mesh for the density of states): 1.9 to 2.9 min each on 16 vCPUs (Intel Xeon).", "Of these, the runs added for the analysis of the shells (methods run: r²SCAN+rVV10) used 46 vCPU-minutes.", "Of these, the runs added for the analysis of the Fermi level (methods run: r²SCAN+rVV10) used 30 vCPU-minutes.", "A calculation may also rest on runs that weren't added for it."]}}